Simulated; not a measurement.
{"formula": "Li3BN2", "space_group": "P2_1/c", "property": "point defect", "of": {"defect": "C on N's site", "site": ["N", "4e", 0.0652, 0.5618, 0.7813]}, "method": {"name": "HSE06 supercell at one k-point, with the atoms held where r²SCAN left them after a search in PBEsol, and corrected for its size", "program": "VASP 6.6.1, with our DFT code for the band gap and the permittivities, and pydefect 0.10.1 for the correction"}, "notes": ["Each charge's spin was chosen at a k-point that splits degenerate levels, and in PBEsol unless another came close there, so a higher one may be the true one. Only the nearest neighbours are listed, so longer bonds may be left out.", "The remaining notes are on the crystal's structure and ground state.", "The gap in r²SCAN is typically 20 to 30% too narrow, by our tests."], "caution": "Some of these results are doubtful; see the notes after them.", "structure": {"cell": {"a": 5.105, "b": 7.039, "c": 6.722, "beta": 112.85}, "sites": [["Li", "4e", 0.2428, 0.2078, 0.3136], ["Li", "4e", 0.2487, 0.5126, 0.1247], ["Li", "4e", 0.2503, 0.5167, 0.5012], ["B", "4e", 0.2851, 0.6803, 0.8239], ["N", "4e", 0.0652, 0.5618, 0.7813], ["N", "4e", 0.4938, 0.2032, 0.1338]], "relaxed_in": "r²SCAN", "starting_structure": "a calculated one from the Materials Project"}, "values": {"host_band_gap_eV": 4.7, "stable_charges": [1, 0, -1], "transition_levels": [{"charges": "+1/0", "above_valence_band_eV": 0.63, "below_conduction_band_eV": 4.07}, {"charges": "0/-1", "above_valence_band_eV": 1.68, "below_conduction_band_eV": 3.02}]}, "ground_state": {"method": "r²SCAN", "program": "our DFT code", "energy_above_hull_meV_per_atom": 0, "magnetic_order": "none"}, "notes_on_the_results": {"notes": ["Charges from +1 to −1 were calculated, in a supercell of 96 atoms whose images lie 9.7 Å apart. There, at one mean-value k-point, away from Γ, VASP relaxed ten defect structures with PBEsol, and then, with r²SCAN, the best at each charge that the defect held. A relaxation stops, often at its first step in the second functional, once it is predicted to gain under 4 meV more in the first or 8 meV in the second, and that gain is counted. One that runs out of steps may have up to 50 meV left. The size correction (after Kumagai and Oba) uses a static permittivity of 7.7 to 11.2 by axis. Of two sites it is on the one that is lowest at a charge of −1, by 0.03 eV in PBEsol. Its other charges were started only there, and on another site its levels may differ.", "VASP then ran HSE06 on three of the defect's structures and on the perfect cell, with the atoms held. Those are the states that were stable in r²SCAN or might become so, and the hybrid hasn't tested any other charge. The valence-band top is the perfect cell's highest level, moved by r²SCAN's step from its k-point to the true top, and the gap of 4.7 eV is HSE06's by our DFT code.", "As the Fermi level rises through the gap, the defect's charge goes from +1 to 0, then −1. (+1/0) lies 0.63 eV above the valence-band top and 4.07 eV below the conduction-band bottom. (0/−1) lies 1.68 eV above the valence-band top and 3.02 eV below the conduction-band bottom.", "Counting from the valence-band top, the study from r²SCAN's energies, in the same gap, has (+1/0) at 0.76 eV; (0/−1) at 1.80 eV.", "At a charge of −1, it has 1 B at 1.41 Å and 5 Li at 2.06 to 2.14 Å, where N had 1 B at 1.34 Å and 5 Li at 2.01 to 2.17 Å. At a charge of 0, with one unpaired electron and 74% of the atoms' spin on one C and one N, it has 1 B at 1.43 Å and 3 Li at 2.10 to 2.15 Å, where N had 1 B at 1.34 Å and 3 Li at 2.01 to 2.08 Å. At a charge of +1, with two unpaired electrons and 74% of the atoms' spin on one C and one N, it has 1 B at 1.45 Å and 2 Li at 2.17 Å, where N had 1 B at 1.34 Å and 2 Li at 2.02 Å.", "At a charge of +1, HSE06 leaves a force of 0.9 eV/Å, net of any in the perfect cell, on an atom, so that state might gain up to some tenths of an eV by relaxing.", "HSE06 often makes so wide a gap too narrow, by a few tenths of an eV or, in the widest, by over 2 eV, so levels may lie further from one edge or both than is given, and one just inside the true gap may be missed."], "on_the_method": {"known_error": "Only two deep acceptors' levels were checked, which were 0.06 and 0.13 eV deeper than measured."}}, "run_times": {"this_property": ["Our DFT code, r²SCAN single point (24 atoms, 48 k-points): 10 s on 4 vCPUs (Intel Xeon).", "Our DFT code, HSE06 single point with band energies (24 atoms, 24 k-points, bands at 3 k-points): 40 s on 16 vCPUs (AMD EPYC).", "Our DFT code, r²SCAN single point with band energies (24 atoms, 90 k-points, bands at 4 k-points): 18 s on 4 vCPUs (AMD EPYC).", "Our DFT code, r²SCAN DFPT Γ-point phonons, permittivity and Born charges with their ground state (24 atoms, 48 k-points, further k-points of its own for the field's response): 36 s on 16 vCPUs (AMD EPYC).", "pydefect, finite-size charge corrections, 11 runs: 2 to 3 s each on 4 vCPUs, summing to 26 s.", "Its runs, timed or not, include those on the perfect crystal, and the semilocal search for the defect's structures."]}}